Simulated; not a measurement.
{"formula": "TaSeS", "space_group": "R3m", "property": "magnetic ground state among collinear orders", "method": {"name": "r²SCAN+rVV10", "program": "dft", "known_error": "On metals with no moment on V to Ni or in an f shell in our tests, it told rightly whether a magnet has a net moment or is an antiferromagnet in 4 of 7, gave moments to 7 of 18 that have no magnetic order, and made weak magnets' moments several times too large. Its competing phases and elements may have used any of our builds. Put on one zero, their energies agreed within 0.13 meV per atom in nine of ten, but about one magnetic run in fifty ended in another state."}, "notes": ["The moments are spins alone, and a site's is that within a sphere whose radius is about 0.4 of its atom's shortest bond.", "The values with spin–orbit coupling rest on a further run, with no atom moved and the spins started along c. All the others leave it out.", "The magnetic orders were compared without spin–orbit coupling, which is strong on Ta, and can change which is lowest."], "caution": "Some of these results are doubtful; see the notes after them.", "values": {"magnetic_order": "ferromagnetic", "kind_of_order_is_decided_in_this_method": false, "net_moment_μB_per_formula_unit": 0.7, "magnetisation_T": 0.13, "site_moments_μB": {"Ta": 0.32, "S": 0.03}, "spin_polarisation_at_fermi_level_percent": -46, "with_spin_orbit": {"sizes_of_spin_moments_μB": {"Ta": 0.28}, "net_spin_moment_μB_per_formula_unit": 0.62}, "without_it_on_the_same_k_points": {"sizes_of_spin_moments_μB": {"Ta": 0.32}, "net_spin_moment_μB_per_formula_unit": 0.7}, "list_of_orders": [{"order": "parallel spins", "energy_meV_per_magnetic_atom": 0}, {"order": "spins opposed in all of the Ta–Ta pairs at 6.64 Å", "energy_meV_per_magnetic_atom": 1.1}, {"order": "no moments", "energy_meV_per_magnetic_atom": 19.9}]}, "structure": {"cell": {"a": 3.39, "c": 19.016}, "sites": [["Ta", "3a", 0, 0, 0], ["Se", "3a", 0, 0, 0.2435], ["S", "3a", 0, 0, 0.4126]], "relaxed_in": "r²SCAN+rVV10", "starting_structure": "a calculated one from the Open Quantum Materials Database"}, "ground_state": {"method": "r²SCAN+rVV10", "program": "dft", "energy_above_hull_meV_per_atom": 7}, "notes_on_the_results": {"notes": ["By their coarse meshes of k-points, the list's energies can be several meV off.", "The polarisation is averaged over about 0.1 eV, and is negative since it favours the minority spin.", "Another structure of this formula, one from our own calculations in space group Pmma, lies 5 meV per atom below the crystal.", "The magnetic order is undecided, since the lowest states are too close to rank with confidence. One of them has opposed spins and no net moment, and the values are for another. DFT often gives a metal weak moments that the real one lacks, so this one's may not be real.", "This is the lowest state found from six collinear starts. The list's distances and energies, per Ta, are from rougher runs with fewer k-points, on the structure relaxed from parallel spins. With the two compared states relaxed and with the full k-points, the best other state lies 0.3 meV per Ta higher.", "It isn't a half-metal: the minority spin has a gap of 0.42 eV, but the Fermi level lies 0.19 eV above it."]}}